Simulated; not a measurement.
{"material": "amorphous SiO₂/largely crystalline HfO₂ with an oxide layer of 50% Tb and 50% W", "family": "dipole layers between amorphous silica and largely crystalline hafnia", "design": {"dopant": "W", "codopant": "Tb", "share": 50}, "added_cations_1e14_per_cm2": {"Tb": 3.63, "W": 3.63}, "method": "Learned potentials made this structure. NEP89 quenched the two films, and PET-MAD relaxed them, and then, with every mass set to 25 u, melted the middle of the stack at 5000 K, held it at 3200 K for 4.5 ps, cooled it to 1400 K in 9 ps and then to 100 K, and relaxed it. r²SCAN in our DFT code at 500 eV (PAW, Γ point, dipole correction) then relaxed it for up to 12 steps, towards 0.12 eV/Å. Atoms tagged 0 stayed where the potentials put them, and those tagged 2 moved as one body. The undoped stacks' and crystalline oxides' values were calculated beforehand in our DFT code, with the same PAW files. A threshold shift is the vacuum step of a blank, which is the same stack with a layer of HfO₂, less this stack's. The learned potential is poor for open 4f shells, so it melted Y in place of Tb, and only the DFT relaxation tells the two apart. There Tb is trivalent, with its 4f electrons held in the core, so their levels are left out of the gap.", "check_against_measurements": "This method missed its check: for six elements, differences between mean shifts were 0.32 V off, where 0.25 was allowed and predicting no change gives 0.44. That supports a large change's direction, and not its size. The other quantities are unchecked. No measured shift was compared for Tb. No measured shift was compared for W.", "limits": "There is no silicon channel, gate metal or fixed charge, and the layer was put at the interface by hand. The potentials have no explicit long-range electrostatics. PET-MAD's energies favour large dipoles more than r²SCAN's do, so it probably exaggerates differences between layers. The slab's free faces can set its gap. The melt's height is fixed by an assumed volume for each oxide, which the added thickness mostly repeats.", "note": "This is one small glass. Its step scatters from glass to glass by 0.6 to 1.2 V, depending on the layer, so only the mean of many is a prediction. A state's shares are as our DFT code divides it among the atoms, and another division would give other shares.", "caution": "Some of these results are doubtful; see the notes after them.", "zero_of_the_shifts": "The blank only adds HfO₂ to HfO₂, which should shift nothing, yet its vacuum step lies 0.26 ± 0.05 V from that of the stack with no layer, for an unknown cause. So the zero of these shifts is unsure by about that much, and those from the blank were mostly more negative than the measured ones. This layer's mean shift is negative from the blank and positive from the stack with no layer, so the calculation doesn't show which way it moves a threshold.", "threshold_shift_of_all_cells_V": {"mean": -0.208, "standard_error": 0.063, "cells": 125, "mean_from_the_stack_with_no_layer": 0.048}, "r2SCAN": {"vacuum_step_hafnia_less_silica_eV": -2.012, "slab_gap_eV": 3.432, "highest_filled_state_shares": {"O": 0.95, "Si": 0.03, "Hf": 0.0, "Tb": 0.01, "W": 0.0}, "lowest_empty_state_shares": {"O": 0.38, "Si": 0.01, "Hf": 0.03, "Tb": 0.02, "W": 0.56}, "threshold_shift_V": 0.39, "largest_force_left_eV_per_angstrom": 0.076, "dopants": {"Tb": {"effective_coordination_number": 5.72, "oxygen_bond_angstrom": 2.29, "share_of_its_oxygens_on_Si": 0.25, "share_of_its_oxygens_on_Hf": 0.58}, "W": {"effective_coordination_number": 4.44, "oxygen_bond_angstrom": 1.832, "share_of_its_oxygens_on_Si": 0.32, "share_of_its_oxygens_on_Hf": 0.32}}, "Si_O_Si_bridges": 42, "oxygens_on_one_Si": 12, "O_O_bonds": 0}, "structure_from_the_learned_potentials": {"cell_angstrom": [10.5, 10.5, 30.0], "elements": "O Si O Si O O O Si Si Si Si O O O O O O O Si O O O O O O O O Si Si O O O Si Si Si Si O O O O O Si O Si Si O O Si O O O Si Si Si O O Si O O O O O O O O O O Si Si O O Si O O O O Hf O Hf O Hf O O O O O O O Hf O O O O Hf O Hf Hf Hf Hf Hf O O O O O O O O Hf Hf O O O O O O O O Hf Hf O O Hf O Hf O O Hf O Hf O Hf O O Hf O Hf O Hf Hf O Hf O O O Tb O O W O O O O O O O O W W Tb W Tb O O O O Tb O O O", "tags": "11100011011101111000110011011101001011001111000111100000000100000100000112211211111112122112122122112222121111211122211212222222211211212212112211111111111111111111111111", "positions_angstrom": [[8.37, 6.32, 12.416], [0.723, 2.076, 15.978], [6.822, 2.401, 10.034], [8.991, 2.382, 6.399], [5.299, 9.043, 7.298], [9.316, 6.219, 5.313], [3.363, 0.566, 13.03], [0.765, 9.362, 11.005], [4.609, 7.704, 7.881], [1.144, 3.702, 11.195], [7.107, 2.607, 11.611], [1.783, 10.23, 10.12], [9.418, 9.768, 7.66], [10.287, 10.431, 11.811], [6.864, 5.62, 9.605], [4.154, 9.447, 17.665], [4.253, 5.161, 9.741], [3.86, 3.095, 8.186], [1.38, 1.75, 6.758], [6.755, 5.609, 5.305], [2.286, 3.414, 12.328], [4.89, 7.597, 9.481], [10.026, 8.776, 5.312], [5.055, 3.831, 6.046], [5.61, 2.512, 12.285], [7.945, 3.98, 11.776], [8.08, 2.36, 7.753], [5.457, 6.203, 10.146], [9.094, 5.112, 11.585], [6.789, 7.658, 14.008], [10.437, 7.407, 7.511], [6.902, 9.764, 15.946], [5.292, 5.45, 5.979], [2.692, 6.386, 6.33], [2.677, 0.898, 9.492], [8.342, 5.941, 8.939], [5.731, 6.476, 11.753], [9.398, 5.428, 10.005], [0.071, 2.704, 6.671], [8.96, 0.892, 5.694], [1.873, 4.176, 9.797], [9.558, 1.223, 11.196], [0.161, 2.406, 10.983], [6.998, 8.175, 15.557], [9.948, 10.167, 6.162], [8.339, 5.241, 7.498], [8.464, 3.611, 5.48], [7.626, 1.456, 8.993], [8.942, 0.875, 9.735], [1.486, 8.594, 12.185], [1.761, 1.999, 17.271], [4.161, 2.634, 6.664], [5.199, 0.071, 7.813], [8.218, 5.172, 5.879], [0.951, 0.298, 6.16], [2.693, 2.35, 5.992], [10.4, 7.28, 5.88], [2.547, 5.174, 7.423], [3.906, 0.121, 8.791], [10.354, 8.542, 9.925], [8.208, 7.57, 8.779], [5.4, 6.366, 7.346], [3.919, 6.022, 5.296], [6.625, 0.3, 8.521], [1.715, 1.569, 8.321], [3.301, 1.813, 10.687], [4.995, 1.237, 6.687], [9.597, 8.398, 8.51], [3.162, 4.442, 8.751], [3.12, 7.67, 7.224], [1.366, 6.71, 5.478], [6.82, 6.378, 12.974], [6.983, 2.74, 17.09], [1.807, 9.664, 24.7], [1.808, 6.166, 24.704], [9.644, 2.17, 16.461], [4.054, 4.314, 20.453], [1.805, 2.664, 24.701], [6.671, 2.673, 19.096], [0.129, 6.225, 20.892], [4.142, 1.055, 20.619], [8.216, 4.684, 18.808], [2.862, 2.704, 20.914], [5.367, 6.094, 21.075], [8.128, 2.684, 20.52], [4.212, 4.417, 22.691], [5.698, 7.44, 16.329], [9.461, 4.422, 22.69], [2.958, 7.915, 24.276], [5.147, 7.488, 18.975], [0.049, 9.698, 21.0], [9.465, 7.914, 22.691], [4.969, 9.604, 20.877], [2.954, 0.915, 24.273], [6.733, 0.917, 22.887], [1.258, 6.49, 19.125], [0.372, 9.664, 23.171], [5.622, 6.166, 23.175], [4.004, 7.673, 20.599], [9.037, 8.006, 20.598], [9.458, 0.921, 22.688], [1.487, 4.417, 22.886], [9.498, 9.668, 24.639], [9.496, 2.669, 24.64], [8.087, 6.125, 20.947], [9.5, 6.166, 24.646], [1.012, 0.966, 14.888], [0.199, 6.477, 17.172], [1.076, 9.772, 19.107], [9.394, 4.454, 20.536], [6.737, 4.418, 22.885], [7.692, 7.811, 19.032], [0.13, 2.716, 21.019], [3.255, 8.336, 15.281], [4.208, 0.916, 22.69], [7.059, 6.166, 24.704], [4.249, 9.667, 24.648], [8.235, 1.531, 12.117], [1.519, 2.524, 19.375], [8.204, 0.917, 24.272], [2.499, 0.6, 19.597], [4.249, 6.164, 24.644], [8.208, 7.915, 24.275], [1.492, 7.916, 22.885], [2.954, 4.414, 24.275], [7.056, 2.668, 24.702], [6.739, 7.915, 22.886], [5.618, 2.667, 23.174], [7.058, 9.665, 24.701], [9.147, 0.903, 20.554], [10.493, 1.017, 19.071], [5.62, 9.665, 23.175], [10.309, 8.054, 19.017], [0.405, 4.403, 19.011], [0.369, 2.667, 23.171], [3.02, 3.806, 18.674], [8.206, 4.417, 24.274], [1.483, 0.916, 22.884], [7.993, 0.982, 16.518], [0.371, 6.167, 23.175], [5.426, 2.692, 21.034], [6.74, 6.097, 19.455], [4.214, 7.922, 22.694], [4.246, 2.666, 24.643], [9.385, 9.896, 16.82], [9.735, 4.503, 17.024], [0.198, 8.32, 14.895], [7.817, 0.828, 18.536], [6.649, 3.873, 15.297], [5.323, 1.156, 19.021], [8.033, 4.851, 15.787], [2.918, 6.586, 17.527], [3.778, 2.843, 14.301], [7.133, 2.23, 14.746], [7.946, 9.767, 20.705], [6.403, 4.998, 13.796], [1.301, 9.03, 17.22], [3.975, 7.918, 16.84], [10.183, 8.276, 16.551], [1.826, 9.642, 14.011], [3.744, 2.227, 12.612], [6.341, 9.58, 18.988], [5.135, 4.328, 16.134], [2.285, 8.263, 19.777], [5.584, 4.41, 19.069], [2.837, 5.938, 20.405], [3.066, 3.742, 16.489], [0.12, 4.734, 11.99], [8.388, 7.59, 16.167], [0.974, 3.713, 15.699]]}, "structure_after_r2SCAN": {"cell_angstrom": [10.5, 10.5, 30.0], "elements": "O Si O Si O O O Si Si Si Si O O O O O O O Si O O O O O O O O Si Si O O O Si Si Si Si O O O O O Si O Si Si O O Si O O O Si Si Si O O Si O O O O O O O O O O Si Si O O Si O O O O Hf O Hf O Hf O O O O O O O Hf O O O O Hf O Hf Hf Hf Hf Hf O O O O O O O O Hf Hf O O O O O O O O Hf Hf O O Hf O Hf O O Hf O Hf O Hf O O Hf O Hf O Hf Hf O Hf O O O Tb O O W O O O O O O O O W W Tb W Tb O O O O Tb O O O", "tags": "11100011011101111000110011011101001011001111000111100000000100000100000112211211111112122112122122112222121111211122211212222222211211212212112211111111111111111111111111", "positions_angstrom": [[8.368, 6.295, 12.338], [0.764, 2.098, 15.597], [6.879, 2.393, 10.015], [8.991, 2.382, 6.399], [5.299, 9.043, 7.298], [9.316, 6.219, 5.313], [3.506, 0.55, 12.982], [0.792, 9.327, 10.965], [4.609, 7.704, 7.881], [1.168, 3.672, 11.186], [7.166, 2.569, 11.586], [1.748, 10.244, 10.071], [9.418, 9.768, 7.66], [10.31, 10.366, 11.796], [6.864, 5.614, 9.598], [4.167, 9.366, 17.311], [4.251, 5.162, 9.725], [3.86, 3.095, 8.186], [1.38, 1.75, 6.758], [6.755, 5.609, 5.305], [2.33, 3.398, 12.3], [4.875, 7.61, 9.47], [10.026, 8.776, 5.312], [5.055, 3.831, 6.046], [5.645, 2.509, 12.2], [8.016, 3.926, 11.778], [8.08, 2.36, 7.753], [5.449, 6.21, 10.098], [9.128, 5.082, 11.552], [6.798, 7.701, 13.825], [10.437, 7.407, 7.511], [6.902, 9.684, 15.854], [5.292, 5.45, 5.979], [2.692, 6.386, 6.33], [2.672, 0.891, 9.469], [8.342, 5.941, 8.939], [5.7, 6.535, 11.677], [9.411, 5.392, 9.973], [0.071, 2.704, 6.671], [8.96, 0.892, 5.694], [1.874, 4.158, 9.784], [9.601, 1.17, 11.18], [0.198, 2.361, 10.996], [7.049, 8.122, 15.374], [9.948, 10.167, 6.162], [8.339, 5.241, 7.498], [8.464, 3.611, 5.48], [7.656, 1.433, 8.98], [8.974, 0.846, 9.717], [1.616, 8.553, 12.068], [1.767, 2.082, 16.916], [4.161, 2.634, 6.664], [5.199, 0.071, 7.813], [8.218, 5.172, 5.879], [0.951, 0.298, 6.16], [2.693, 2.35, 5.992], [10.4, 7.28, 5.88], [2.547, 5.174, 7.423], [3.906, 0.121, 8.791], [10.362, 8.504, 9.916], [8.208, 7.57, 8.779], [5.4, 6.366, 7.346], [3.919, 6.022, 5.296], [6.625, 0.3, 8.521], [1.715, 1.569, 8.321], [3.3, 1.809, 10.657], [4.995, 1.237, 6.687], [9.597, 8.398, 8.51], [3.162, 4.442, 8.751], [3.12, 7.67, 7.224], [1.366, 6.71, 5.478], [6.808, 6.387, 12.847], [7.051, 2.74, 16.794], [1.792, 9.625, 24.305], [1.793, 6.127, 24.309], [9.678, 2.142, 16.081], [4.049, 4.285, 20.088], [1.791, 2.625, 24.305], [6.677, 2.64, 18.769], [0.122, 6.212, 20.501], [4.153, 1.008, 20.217], [8.225, 4.662, 18.446], [2.874, 2.651, 20.546], [5.364, 6.075, 20.694], [8.142, 2.659, 20.174], [4.197, 4.377, 22.296], [5.824, 7.296, 16.144], [9.447, 4.383, 22.294], [2.943, 7.876, 23.881], [5.125, 7.423, 18.598], [0.062, 9.66, 20.594], [9.451, 7.875, 22.296], [4.973, 9.564, 20.478], [2.94, 0.876, 23.878], [6.718, 0.878, 22.492], [1.278, 6.441, 18.758], [0.357, 9.625, 22.776], [5.608, 6.127, 22.78], [3.998, 7.644, 20.224], [9.051, 7.968, 20.193], [9.444, 0.882, 22.293], [1.472, 4.377, 22.491], [9.484, 9.629, 24.244], [9.482, 2.63, 24.245], [8.082, 6.089, 20.577], [9.485, 6.127, 24.251], [1.072, 0.958, 14.552], [0.295, 6.433, 16.802], [1.102, 9.751, 18.698], [9.391, 4.416, 20.145], [6.722, 4.378, 22.49], [7.703, 7.761, 18.652], [0.134, 2.673, 20.63], [3.449, 8.146, 14.977], [4.194, 0.877, 22.295], [7.044, 6.127, 24.308], [4.234, 9.628, 24.253], [8.268, 1.471, 12.091], [1.53, 2.496, 19.007], [8.189, 0.878, 23.877], [2.52, 0.569, 19.189], [4.234, 6.124, 24.249], [8.194, 7.876, 23.88], [1.477, 7.876, 22.489], [2.94, 4.375, 23.879], [7.041, 2.629, 24.306], [6.724, 7.876, 22.491], [5.604, 2.628, 22.779], [7.043, 9.626, 24.306], [9.152, 0.863, 20.139], [10.514, 0.98, 18.67], [5.605, 9.626, 22.78], [10.322, 8.033, 18.594], [0.399, 4.372, 18.642], [0.354, 2.627, 22.776], [3.007, 3.821, 18.36], [8.192, 4.378, 23.879], [1.468, 0.876, 22.489], [8.033, 0.98, 16.186], [0.356, 6.128, 22.78], [5.43, 2.642, 20.654], [6.749, 6.054, 19.078], [4.199, 7.882, 22.298], [4.231, 2.626, 24.248], [9.439, 9.873, 16.43], [9.75, 4.488, 16.627], [0.21, 8.25, 14.537], [7.869, 0.824, 18.22], [6.599, 3.825, 15.054], [5.334, 1.129, 18.626], [8.01, 4.812, 15.442], [2.963, 6.429, 17.176], [3.856, 2.874, 14.217], [7.084, 2.159, 14.5], [7.96, 9.719, 20.308], [6.305, 5.006, 13.608], [1.375, 9.013, 16.81], [4.081, 7.78, 16.584], [10.231, 8.24, 16.201], [1.989, 9.569, 13.895], [3.803, 2.215, 12.536], [6.366, 9.554, 18.544], [5.174, 4.337, 15.994], [2.298, 8.226, 19.367], [5.595, 4.371, 18.738], [2.834, 5.916, 20.062], [3.011, 3.962, 16.173], [0.148, 4.714, 11.97], [8.454, 7.515, 15.908], [0.953, 3.722, 15.275]]}, "notes_on_the_results": {"known_limit": "Where our DFT code holds a lanthanide's 4f shell in the core, it uses pslibrary's PAW files with an added f projector. That projector was set by agreement with VASP, so a repeat in VASP isn't wholly independent. "}, "run_times": ["melt and quench of 2 cells with the learned potential PET-MAD, 64 runs (170 atoms): 2,822 to 5,839 s each on 4 vCPUs (AMD EPYC, Intel Xeon).", "r²SCAN relaxation in our DFT code, 128 runs (170 atoms): 163 to 1,241 s each on 16 vCPUs (AMD EPYC, Intel Xeon).", "HSE06 single point in our DFT code, 3 runs (170 atoms): 606 to 1,069 s each on 16 vCPUs (AMD EPYC, Intel Xeon)."]}